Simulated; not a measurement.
{"formula": "Cs2PbCuF6", "space_group": "I4/mmm", "property": "orbital make-up of the electronic states", "method": {"name": "r²SCAN+U (U = 3 eV on Cu), with Löwdin's projections of the states", "program": "our DFT code", "known_error": "In our tests on eleven compounds of Cr to Ni, VASP's U, which acts on other orbitals than our DFT code's, gave the d states 1 to 9 points more of the valence edge, in one made the lowest empty state another band's, and moved the d states' centre up by up to 0.4 eV and the anion's p down by up to 0.6 in the five where those were compared, while another choice of orbitals often changes a share by 10 to 60% of itself."}, "notes": ["Our DFT code projects the states on free atoms' orbitals, made orthogonal by Löwdin's method, and our own script averages over energy, so counts and shares are approximate.", "A shell's centre is the mean energy of the middle 80% of its filled states, over all its element's atoms, and its marks are the means around their 10% and 90% points. Its count includes its share of the bonds, so a formally empty shell has one too.", "What a shell has below the lowest energy that is counted, as in the 2s bands of N, O and F, is left out, so its count can be short.", "Energies are from the valence-band top, and states are counted down to −12 eV, or −17 for Cs 5p and Pb 6s. A shell may have gaps between its marks, so its centre is a mean and needn't be a level. Weight in a distant band can pull a mark far out, and the centre too.", "The U lowers the filled states of the shell that it acts on and raises the empty ones, so these figures depend on its size.", "The shares of the highest filled and the lowest empty state are means over any states that are degenerate with them. Those within 0.3 eV can differ, since a flatter band nearby can outweigh that state.", "The rest of the states lies in shells that aren't named, such as most elements' outer s, or in no orbital, as between the atoms. Most metals' empty p shells aren't projected on, so their neighbours' counts and shares take in part of that weight.", "The empty d shell of Cs isn't projected on, so the other atoms' shares take in part of that weight.", "These states are calculated without spin–orbit coupling, which would split Cs 5p and Pb 6p.", "The remaining notes are on the crystal's structure and ground state.", "In our tests on five chlorides and bromides, the gap in r²SCAN with a U was up to 1.5 eV too narrow. We have tested no fluoride, whose gap may be several eV too narrow.", "r²SCAN+U can choose the wrong magnetic order, or give one to a crystal that really has none.", "Where Cu is beyond divalent, the gap and the moments can be false: r²SCAN with a U gave both to LaCuO₃, whose films are paramagnetic metals (Wang et al., arXiv:2504.07369, 2025).", "With a U, an order of the d orbitals can distort a crystal far more than it really does."], "caution": "The crystal's structure or ground state is in some doubt; see the notes after the results.", "structure": {"cell": {"a": 6.221, "c": 9.452}, "sites": [["Cs", "4d", 0, 0.5, 0.25], ["Pb", "2a", 0, 0, 0], ["Cu", "2b", 0, 0, 0.5], ["F", "4e", 0, 0, 0.2539], ["F", "8h", 0.2792, 0.2792, 0]], "relaxed_in": "r²SCAN+U (U = 3 eV on Cu)", "starting_structure": "a calculated one from the Open Quantum Materials Database"}, "values": {"filled_shells": {"Cs 5p": {"electrons_per_atom": 5.9, "centre_eV": -6.56, "lower_mark_eV": -6.9, "upper_mark_eV": -5.3}, "Pb 6s": {"electrons_per_atom": 1.9, "centre_eV": -5.34, "lower_mark_eV": -7.7, "upper_mark_eV": -0.6}, "Pb 6p": {"electrons_per_atom": 0.7, "centre_eV": -4.44, "lower_mark_eV": -6.7, "upper_mark_eV": -2.2}, "Cu 3d": {"electrons_per_atom": 9.1, "centre_eV": -3.42, "lower_mark_eV": -5.6, "upper_mark_eV": -1.6}, "F 2p": {"electrons_per_atom": 5.7, "centre_eV": -3.08, "lower_mark_eV": -5.2, "upper_mark_eV": -2.0}}, "shares_within_0.3_eV_of_the_valence_band_top_percent": {"F 2p": 56, "Cu 3d": 22, "Pb 6s": 19, "the rest": 2}, "shares_within_0.3_eV_of_the_conduction_band_bottom_percent": {"Cu 3d": 76, "F 2p": 16, "Pb 6p": 4, "Pb 6s": 1, "the rest": 3}, "shares_of_the_highest_filled_state_percent": {"F 2p": 57, "Cu 3d": 22, "Pb 6s": 19, "the rest": 2}, "shares_of_the_lowest_empty_state_percent": {"Cu 3d": 78, "F 2p": 14, "Pb 6p": 5, "the rest": 3}}, "ground_state": {"method": "r²SCAN+U", "program": "our DFT code", "energy_above_hull_meV_per_atom": 19, "magnetic_order": "antiferromagnetic"}, "notes_on_the_results": {"notes": ["The highest energy at which Cs 5p holds most of the states is −6.16 eV, with no empty range between that and the next filled states.", "The remaining notes are on the crystal's structure and ground state.", "The crystal's relaxation began in space group Fm-3m with 10 atoms in the primitive cell, and didn't keep that symmetry.", "The electrons with a U may settle in several states, and this is the lowest that a search found in this cell."]}, "run_times": {"this_property": ["Our DFT code, r²SCAN+U single point with density of states (20 atoms, 5×5×5 k-mesh, 11×11×11 k-mesh for the density of states, spin-polarised): 3.8 min on 16 vCPUs (Intel Xeon)."]}}